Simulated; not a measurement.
{"formula": "Ca4Zn3F14", "space_group": "P-62m", "property": "refractive index and optical absorption", "method": {"name": "r²SCAN by independent particles, moved to HSE06's gap, without excitons, local fields, phonons or spin–orbit coupling", "program": "dft", "known_error": "In our tests on 54 crystals with direct gaps over 1.2 eV, it missed the refractive index measured below the gap by 3% on average, while Abbe numbers were about a quarter too high, and absorption near the edge was often only half the measured."}, "notes": ["The onsets rest on HSE06's gap, which is too narrow in such halides, and leave out excitons, which lower a real edge and so take back part of that error. In our tests on five, that gap lay from 1.5 eV under the measured edge of absorption to 0.3 above it.", "The remaining notes are on the crystal's structure and ground state.", "The gap of a halide in r²SCAN is typically 25 to 35% too narrow, by our tests."], "structure": {"cell": {"a": 6.436, "c": 6.964}, "sites": [["Ca", "2c", "1/3", "2/3", 0], ["Ca", "2e", 0, 0, 0.2288], ["Zn", "3g", 0.4128, 0, 0.5], ["F", "2d", "1/3", "2/3", 0.5], ["F", "3f", 0.7365, 0, 0], ["F", "3g", 0.7671, 0, 0.5], ["F", "6i", 0.3862, 0, 0.2192]], "relaxed_in": "r²SCAN", "starting_structure": "a guess, made by putting other elements into another crystal's structure, and relaxing or resizing it with learned potentials"}, "values": {"refractive_index_at_long_wavelengths": 1.5, "electronic_permittivity": 2.25, "refractive_index_at_589_nm": 1.51, "birefringence_at_long_wavelengths": 0.003, "birefringence_at_589_nm": 0.003, "abbe_number": 100, "onset_of_direct_absorption_at_1_per_μm_eV": 8.41, "onset_above_band_gap_eV": 0.9, "onset_of_direct_absorption_at_10_per_μm_eV": 8.81, "direct_absorption_at_589_nm_per_μm": 0, "efficiency_of_an_ideal_solar_cell_0.5_μm_thick_by_direct_absorption_percent": 0.0}, "ground_state": {"method": "r²SCAN", "program": "dft", "energy_above_hull_meV_per_atom": 46, "magnetic_order": "none"}, "notes_on_the_results": {"notes": ["Every transition is moved up by 1.76 eV, which makes the least direct gap 7.60 eV, as in HSE06. The band gap in HSE06 is 7.51 eV, and without phonons nothing is absorbed between the two.", "The transition across r²SCAN's least direct gap, at Γ, is weak: its Kane energy 2|p|²/m is 0.12 eV, as a mean over polarisations (0.18 across c and 0.00 along c). That is summed over the 2 transitions within about 0.03 eV of the lowest. The first transition at that point whose mean Kane energy is 1 eV or more lies 1.01 eV higher.", "Direct absorption that is under 1 per μm, but can still matter in a thick piece, begins at the least direct gap of 7.60 eV.", "Some polarisation reaches 1 per μm at 8.28 eV, and at 8.63 eV all of them do, a spread of 0.35 eV. By axis, it is first reached at 8.28 eV across c and 8.63 eV along c.", "Up to 15 eV, the mean ε₂, smoothed by 0.1 eV, has peaks of 2.9 at 12.5 eV and 3.0 at 13.3 eV."]}, "run_times": {"this_property": ["HSE06 single point with band energies (21 atoms, 3×3×3 k-mesh, bands at 4 k-points): 30 s on 16 vCPUs (AMD EPYC).", "r²SCAN single point with independent-particle optics, 2 runs (21 atoms, 100 k-points): 26 s (1 k-point for the optics, 61 empty bands) and 7.4 min (81 empty bands, k·p interpolation between the k-points) on 4 vCPUs (AMD EPYC).", "Together these used 39 vCPU-minutes."]}}